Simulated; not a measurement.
{"formula": "C12H36Br8N6O2Pd3", "space_group": "P-1", "property": "effective masses", "method": {"name": "r²SCAN+rVV10 without spin–orbit coupling or phonons, as the bare bands' conductivity masses, averaged over each edge's carriers at 300 K", "program": "The DFT code and BoltzTraP2 26.3.1"}, "notes": ["A carrier's mass is the harmonic mean over directions.", "The distance to the next band is the least at one k-point, among the states within 0.1 eV of the edge.", "Values are capped at 50 mₑ. A heavier mass is only rough, and the interpolation's noise can make it far too light.", "Coordinates of k are in the reciprocal axes of the conventional cell."], "caution": "The crystal's structure or ground state is in some doubt; see the notes after the results.", "values": {"electron_mass_mₑ": 3.6, "electron_masses_by_direction_mₑ": {"along a": 1.3, "at 9° from [01−1]": 16, "at 20° from [1−1−1]": "over 50"}, "electron_density_of_states_mass_mₑ": 6.2, "effective_density_of_conduction_states_at_300_K_per_cm3": 3.9e+20, "conduction_bottom_at": "zone-boundary point k = (0, 0, 0.5)", "distance_to_the_next_conduction_band_eV": 0.59, "hole_mass_mₑ": 6.9, "hole_masses_by_direction_mₑ": {"at 5° from [11−1]": 3.2, "at 21° from [1−11]": 9.0, "at 23° from [1−1−1]": "over 50"}, "hole_density_of_states_mass_mₑ": 6.7, "effective_density_of_valence_states_at_300_K_per_cm3": 4.3e+20, "valence_top_at": "zone-boundary point k = (0, 0.5, 0)", "distance_to_the_next_valence_band_eV": 0.01}, "structure": {"cell": {"a": 8.783, "b": 8.847, "c": 11.446, "alpha": 69.16, "beta": 75.57, "gamma": 60.2}, "sites": [["N", "2i", 0.123, 0.526, 0.6963], ["N", "2i", 0.3107, 0.9231, 0.6643], ["N", "2i", 0.4703, 0.3231, 0.8119], ["H", "2i", 0.0435, 0.7076, 0.4158], ["H", "2i", 0.0652, 0.334, 0.1797], ["H", "2i", 0.0355, 0.8724, 0.6495], ["H", "2i", 0.0391, 0.8757, 0.8018], ["H", "2i", 0.0591, 0.4469, 0.7246], ["H", "2i", 0.0767, 0.619, 0.6128], ["H", "2i", 0.116, 0.8306, 0.4204], ["H", "2i", 0.1173, 0.5713, 0.9809], ["H", "2i", 0.1644, 0.3748, 0.9424], ["H", "2i", 0.2163, 1.0216, 0.6032], ["H", "2i", 0.2932, 0.9714, 0.739], ["H", "2i", 0.356, 0.6879, 0.6302], ["H", "2i", 0.3446, 0.704, 0.8944], ["H", "2i", 0.4255, 0.393, 0.9761], ["H", "2i", 0.4053, 0.6872, 0.2144], ["H", "2i", 0.4332, 0.9027, 0.6188], ["H", "2i", 0.4641, 0.4071, 0.1982], ["H", "2i", 0.4894, 0.1984, 0.8707], ["Pd", "1a", 0, 0, 0], ["Pd", "2i", 0.3769, 0.3382, 0.6586], ["C", "2i", 0.0759, 0.6231, 0.7921], ["C", "2i", 0.1024, 0.793, 0.7353], ["C", "2i", 0.1766, 0.5009, 0.9076], ["C", "2i", 0.2958, 0.7489, 0.7084], ["C", "2i", 0.3704, 0.4577, 0.8849], ["C", "2i", 0.3957, 0.6283, 0.8242], ["O", "2i", 0.0171, 0.8013, 0.4535], ["Br", "2i", 0.1257, 0.7151, 0.1649], ["Br", "2i", 0.2831, 0.0133, 0.9466], ["Br", "2i", 0.2797, 0.349, 0.4709], ["Br", "2i", 0.3395, 0.9242, 0.3645]], "relaxed_in": "r²SCAN+rVV10", "starting_structure": "a measured one from the Crystallography Open Database"}, "ground_state": {"method": "r²SCAN+rVV10", "program": "dft", "energy_above_hull_meV_per_atom": 95, "magnetic_order": "none"}, "notes_on_the_results": {"notes": ["The conduction band comes within 0.02 eV of its bottom at the zone-boundary point k = (0, 0.5, 0) too.", "Electrons, whose edge lies at the zone-boundary point k = (0, 0, 0.5): 1.32 mₑ along a, 16.0 at 9° from [01−1] and 530 at 20° from [1−1−1], with a harmonic mean of 3.64. Their band comes within 0.02 eV of that edge at the zone-boundary point k = (0, 0.5, 0), where the gap counts as direct. Their density-of-states mass, with all bands and valleys, is 6.18 mₑ. At the edge's own wavevector, the next band lies 0.72 eV higher. Among the states within 0.1 eV of the edge, that vertical distance falls to about 0.59 eV.", "Holes, whose edge lies at the zone-boundary point k = (0, 0.5, 0): 3.20 mₑ at 5° from [11−1], 9.02 at 21° from [1−11] and 78 at 23° from [1−1−1], with a harmonic mean of 6.87. Their density-of-states mass, with all bands and valleys, is 6.66 mₑ. At the edge's own wavevector, the next band lies 0.14 eV lower. Among the states within 0.1 eV of the edge, that vertical distance falls to about 0.01 eV.", "The remaining notes are on the crystal's structure and ground state.", "In our tests on crystals of molecules, so narrow a gap in r²SCAN+rVV10 was typically 25 to 40% narrower than HSE06's."], "on_the_method": {"known_error": "We have no test on crystals of molecules or on bands as narrow as its electrons' and holes', whose masses depend strongly on the functional, and whose real carriers often hop as small polarons."}}, "run_times": {"this_property": ["r²SCAN+rVV10 single point with band energies, 4 runs (67 atoms, 18 k-points): from 14 s (bands at 46 k-points) to 88 s (bands at 320 k-points) on 16 vCPUs (AMD EPYC), summing to 3.8 min.", "BoltzTraP2, band interpolation and Boltzmann transport (67 atoms, 11 bands, 293 irreducible k-points): 5 s on 4 vCPUs (AMD EPYC).", "Together these used 61 vCPU-minutes."]}}